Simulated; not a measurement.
{"formula": "Pb2PaVO6", "space_group": "P2_1/c", "property": "refractive index and optical absorption", "method": {"name": "r²SCAN by independent particles, moved to HSE06's gap, without excitons, local fields, phonons or spin–orbit coupling", "program": "dft", "known_error": "We have no test on magnets, and in our tests on 54 other crystals with direct gaps over 1.2 eV, it missed the refractive index measured below the gap by 3% on average."}, "notes": ["HSE06 can hold up moments and open a false gap in a compound that is really a metal, as many with one d electron or a mixed valence are.", "The onsets share the error of HSE06's gap. In our tests on seven magnetic oxides of Ti or V, HSE06's gap was 0.9 to 2.2 eV wider than the measured one.", "Coordinates of k are in the reciprocal axes of the conventional cell.", "The remaining notes are on the crystal's structure and ground state.", "Few compounds of Pa have been made, so a missing competing phase is likelier than usual.", "r²SCAN can choose the wrong magnetic order, or give one to a crystal that really has none."], "caution": "The crystal's structure or ground state is in some doubt; see the notes after the results.", "values": {"refractive_index_at_long_wavelengths": 2.34, "electronic_permittivity": 5.49, "refractive_index_at_589_nm": 2.44, "refractive_index_at_589_nm_by_polarisation": {"nearly perpendicular to the ab plane": 2.38, "along b": 2.46, "at 8° from a": 2.47}, "birefringence_at_long_wavelengths": 0.077, "birefringence_at_589_nm": 0.092, "abbe_number": null, "onset_of_direct_absorption_at_1_per_μm_eV": 2.67, "onset_above_band_gap_eV": 0.19, "onset_of_direct_absorption_at_10_per_μm_eV": 3.84, "direct_absorption_at_589_nm_per_μm": 0, "efficiency_of_an_ideal_solar_cell_0.5_μm_thick_by_direct_absorption_percent": 7.8}, "structure": {"cell": {"a": 5.809, "b": 5.769, "c": 10.167, "beta": 123.1}, "sites": [["Pb", "4e", 0.2854, 0.0397, 0.7591], ["Pa", "2a", 0, 0, 0], ["V", "2d", 0.5, 0, 0.5], ["O", "4e", 0.204, 0.1994, 0.4838], ["O", "4e", 0.2978, 0.7127, 0.4892], ["O", "4e", 0.3117, 0.0208, 0.2563]], "relaxed_in": "r²SCAN", "starting_structure": "a calculated one from the Alexandria database"}, "ground_state": {"method": "r²SCAN", "program": "dft", "energy_above_hull_meV_per_atom": 111, "magnetic_order": "antiferromagnetic", "kind_of_order_is_decided_in_this_method": false}, "notes_on_the_results": {"notes": ["Every transition is moved up by 1.73 eV, which makes the least direct gap 2.57 eV, as in HSE06. The band gap in HSE06 is 2.48 eV, and without phonons nothing is absorbed between the two.", "The transition across r²SCAN's least direct gap, at the zone-boundary point k = (0.5, 0, 0), is forbidden or nearly so: its Kane energy 2|p|²/m is under 0.01 eV. The first transition at that point whose mean Kane energy is 1 eV or more lies 2.94 eV higher.", "Some polarisation reaches 1 per μm at 2.60 eV, and at 2.95 eV all of them do, a spread of 0.35 eV. The first polarisation lies at 23° from c and the last at 54° from c, 77° apart. In between, the strongest absorption falls back to 0.99 per μm, at 2.87 eV.", "Up to 10 eV, the mean ε₂, smoothed by 0.1 eV, has peaks of 0.87 at 3.1 eV, 2.3 at 4.0 eV and 8.4 at 7.8 eV.", "The mean index rises by 0.1071 from 656 to 486 nm, for an Abbe number of 13.4, which doesn't count, since the crystal absorbs at or near those wavelengths.", "Sunlight (AM1.5G) offers 6.4 mA/cm² above the band gap of 2.48 eV, of which a film 500 nm thick on a mirror, with no reflection at its front, absorbs 3.9 by direct transitions. With only the radiative loss of a perfect absorber with that gap, a film's efficiency would be 7.8%. That is as uncertain as the absorption near the edge.", "The shift exceeds the gap that it corrects, so the strength of the absorption near the edge is uncertain. Where that absorption is strong, the index is uncertain too, even at long wavelengths. In a magnet one shift for all transitions is crude, and those within an ion's own shell, which colour many such crystals, are missing. If p, d or f levels of Pb and Pa form a band edge, spin–orbit coupling mixes them, which can brighten a weak or forbidden transition, though not one that parity forbids, and can shrink the spread between polarisations. r²SCAN misplaces the f levels of Pa, so the transitions from or to them are unreliable.", "The remaining notes are on the crystal's structure and ground state.", "Started from a learned potential's guess instead, DFT relaxes the crystal into another form, with space group C2/m and 14.18 Å³ per atom, which is 3 meV per atom lower.", "Without a U, the gap in r²SCAN of a compound with moments on an open d shell can be several times too narrow."]}, "run_times": {"this_property": ["HSE06 single point with band energies (20 atoms, 24 k-points, bands at 5 k-points, spin-polarised): 7.9 min on 16 vCPUs (Intel Xeon).", "r²SCAN single point with independent-particle optics, 2 runs (20 atoms, 150 k-points, spin-polarised): 2.0 min (1 k-point for the optics, 61 empty bands) and 37 min (95 empty bands, k·p interpolation between the k-points) on 16 vCPUs (Intel Xeon).", "Together these used 12 vCPU-hours."]}}